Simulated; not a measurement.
{"material": "SrTiO₃/PbHf₀.₅Ti₀.₅O₃ on SrTiO₃(001)", "family": "junctions of perovskite oxides", "design": {"substrate": "SrTiO3", "face": "001", "first": "SrTiO3", "second": "PbHf0.5Ti0.5O3"}, "junction": "SrTiO₃/PbHf₀.₅Ti₀.₅O₃ on SrTiO₃(001)", "structure": "perovskite", "substrate": "SrTiO₃", "face": "(001)", "method": {"program": "dft", "version": "0.2.0 for most permittivities and relaxations of superlattices", "settings": "PAW at 520 eV. Each layer is relaxed in r²SCAN as a strained bulk crystal. Its band edges are those of a dielectric-dependent hybrid, which is PBE0 with its share of exact exchange set once to the inverse of the layer's electronic permittivity in r²SCAN. r²SCAN adds the shifts from a finer k-mesh and from spin–orbit coupling. The potentials at the atoms of an r²SCAN superlattice line up the two layers, whose middles are held while the interfaces relax, and the barriers are the mean of its two interfaces'."}, "check_against_measurements": {"summary": "The barrier for holes was compared with five measured junctions (Schafranek et al., 2011; Treske et al., 2015; Baniecki et al., 2017; Kim et al., 2019; Hoffmann et al., 2026), which are too few for a verdict. Two of the five are photoemission values that their authors think 0.3 and 0.4 eV too small, and two more junctions were left out since laboratories disagree. Its mean error was 0.58 eV in a value, more than the measured values' mean size of 0.34 eV, and 0.43 eV in a change between two junctions, which beats predicting no change (0.73 eV) only through one of the five. Two barriers calculated as 1.1 eV were measured as 0.16 and 0.30 eV, and one calculated as −0.54 eV as 0.15 eV. HSE06, which hadn't been chosen beforehand, did better on the same five, with 0.37 eV in a value and 0.16 eV in a change. The barrier for electrons did worse than predicting no change, with a mean error of 1.2 eV on six junctions, whose values were derived from valence offsets and gaps, or from tunnelling fits that their authors call underestimates (Kim et al., 2017 and 2019; Cho et al., 2021). Alloys and the gaps are unchecked.", "properties": {"barrier for holes": {"bar": "missed, with too few cases, an error in a change of 0.43 eV, against a bar of 0.35 and 0.73 for predicting no change, and an error in a value of 0.58 eV, against a bar of 0.17", "least_change_taken_as_resolved": "0.75 eV"}}, "failed": {"barrier for electrons": "an error in a change of 0.83 eV, against a bar of 0.13 and 0.27 for predicting no change"}}, "warnings": "An alloy is one small ordered cell, the interfaces are undoped, and the atoms don't vibrate. Whether a layer could be grown, or would relax its strain, separate or take another structure, is untested. Each bulk layer keeps a centre of inversion, so a ferroelectric is calculated unpolarised. The superlattice's free planes can polarise. In five junctions with a titanate, barring their moves in the plane changed the r²SCAN line-up by up to 0.05 eV. Relaxed in the DFT code's r²SCAN, eleven alloys' lattice constants lay from 0.1% below to 0.8% above the interpolated ones, so an alloy's strains can be out by that much. Two B cations in equal amounts are in rock-salt order, whose gap may be far from a random alloy's. The layers share an AO plane at one interface and a BO₂ plane at the other, and the barriers are the mean of the two. Those planes leave no charge even where the cations' valences differ, so any electron gas is left out.", "definitions": "The barrier for electrons is the second layer's conduction edge less the first's, and that for holes is the first's valence edge less the second's. Of the four methods, the last is the result, and the only one that the check against measurements speaks of. The substrate only sets the lattice in the plane. Strain is positive under tension, against a lattice that in an alloy is interpolated linearly between calculated ones.", "barriers_from_the_first_layer_into_the_second_eV": {"r²SCAN": {"electrons": 0.681, "holes": -0.571}, "HSE06": {"electrons": 0.656, "holes": -0.859}, "dielectric-dependent hybrid": {"electrons": 0.621, "holes": -0.898}, "that hybrid with spin–orbit coupling": {"electrons": 0.505, "holes": -0.888}}, "calculated_alignment": "staggered (type II)", "layers": [{"material": "SrTiO₃", "is_an_ordered_model_of_an_alloy": false, "strains_along_the_cell_vectors_in_the_plane_percent": [0.0, 0.0], "principal_strains_in_the_plane_percent": [0.0, 0.0], "strain_along_the_growth_percent": -0.07, "mean_bonds_A": {"Ti–O": 1.955}, "mean_B_O_B_angles_degrees": {"in the plane": 174.8, "across the plane": 172.7}, "electronic_permittivity_r2scan": 5.65, "share_of_exact_exchange": 0.177, "orbitals_of_the_edges_r2scan": {"valence": {"O 2p": 0.995, "Ti 3d": 0.005}, "conduction": {"Ti 3d": 1.0}}, "gap_eV": {"r²SCAN": 2.306, "HSE06": 3.384, "dielectric-dependent hybrid": 3.457, "that hybrid with spin–orbit coupling": 3.447}, "structure_before_relaxing_A": {"symbols": ["O", "O", "O", "O", "O", "O", "O", "O", "O", "O", "O", "O", "Ti", "Ti", "Ti", "Ti", "Sr", "Sr", "Sr", "Sr"], "cell": [[5.524, 0.0, 0.0], [0.0, 5.524, 0.0], [0.0, 0.0, 7.812]], "positions": [[1.2429, 1.5191, -0.195303], [4.0049, 1.2429, 0.195303], [1.5191, 4.2811, -0.195303], [4.2811, 4.0049, 0.195303], [0.276196, 0.0, 1.953], [2.485804, 2.762, 1.953], [1.2429, 1.5191, 4.101303], [4.0049, 1.2429, 3.710697], [1.5191, 4.2811, 4.101303], [4.2811, 4.0049, 3.710697], [-0.276196, 0.0, 5.859], [3.038196, 2.762, 5.859], [0.0, 0.0, 0.0], [2.762, 2.762, 0.0], [0.0, 0.0, 3.906], [2.762, 2.762, 3.906], [2.762, 0.0, 1.953], [0.0, 2.762, 1.953], [2.762, 0.0, 5.859], [0.0, 2.762, 5.859]]}, "structure_after_relaxing_A": {"symbols": ["O", "O", "O", "O", "O", "O", "O", "O", "O", "O", "O", "O", "Ti", "Ti", "Ti", "Ti", "Sr", "Sr", "Sr", "Sr"], "cell": [[5.524, 0.0, 0.0], [0.0, 5.524, 0.0], [0.0, 0.0, 7.806598]], "positions": [[1.380011, 1.382032, 7.718395], [4.142011, 1.379968, 0.088204], [1.381989, 4.144032, 7.718395], [4.143989, 4.141968, 0.088204], [0.123908, 0.000296, 1.95165], [2.638092, 2.762296, 1.95165], [1.380011, 1.382032, 3.991503], [4.142011, 1.379968, 3.815095], [1.381989, 4.144032, 3.991503], [4.143989, 4.141968, 3.815095], [5.400092, -0.000296, 5.854949], [2.885908, 2.761704, 5.854949], [0.0, -0.0, -0.0], [2.762, 2.762, -0.0], [0.0, -0.0, 3.903299], [2.762, 2.762, 3.903299], [2.764419, -0.000317, 1.95165], [-0.002419, 2.761683, 1.95165], [2.759581, 0.000317, 5.854949], [0.002419, 2.762317, 5.854949]]}}, {"material": "PbHf₀.₅Ti₀.₅O₃", "is_an_ordered_model_of_an_alloy": true, "strains_along_the_cell_vectors_in_the_plane_percent": [-2.9, -2.9], "principal_strains_in_the_plane_percent": [-2.9, -2.9], "strain_along_the_growth_percent": 2.96, "mean_bonds_A": {"Hf–O": 2.069, "Ti–O": 1.961}, "mean_B_O_B_angles_degrees": {"in the plane": 158.9, "across the plane": 178.0}, "electronic_permittivity_r2scan": 6.66, "share_of_exact_exchange": 0.15, "orbitals_of_the_edges_r2scan": {"valence": {"O 2p": 0.739, "Pb 6s": 0.255}, "conduction": {"O 2p": 0.021, "Hf 5d": 0.175, "Ti 3d": 0.781, "Pb 6p": 0.023}}, "gap_eV": {"r²SCAN": 2.415, "HSE06": 3.181, "dielectric-dependent hybrid": 3.18, "that hybrid with spin–orbit coupling": 3.064}, "structure_before_relaxing_A": {"symbols": ["O", "O", "O", "O", "O", "O", "O", "O", "O", "O", "O", "O", "Hf", "Ti", "Ti", "Hf", "Pb", "Pb", "Pb", "Pb"], "cell": [[5.524, 0.0, 0.0], [0.0, 5.524, 0.0], [0.0, 0.0, 8.189349]], "positions": [[1.2429, 1.5191, -0.20472], [4.0049, 1.2429, 0.20472], [1.5191, 4.2811, -0.20472], [4.2811, 4.0049, 0.20472], [0.276219, 0.0, 2.047337], [2.485781, 2.762, 2.047337], [1.5191, 1.2429, 4.299395], [4.2811, 1.5191, 3.889955], [1.2429, 4.0049, 4.299395], [4.0049, 4.2811, 3.889955], [-0.276219, 0.0, 6.142012], [3.038219, 2.762, 6.142012], [0.0, 0.0, 0.0], [2.762, 2.762, 0.0], [0.0, 0.0, 4.094675], [2.762, 2.762, 4.094675], [2.762, 0.0, 2.047337], [0.0, 2.762, 2.047337], [2.762, 0.0, 6.142012], [0.0, 2.762, 6.142012]]}, "structure_after_relaxing_A": {"symbols": ["O", "O", "O", "O", "O", "O", "O", "O", "O", "O", "O", "O", "Hf", "Ti", "Ti", "Hf", "Pb", "Pb", "Pb", "Pb"], "cell": [[5.524, 0.0, 0.0], [0.0, 5.524, 0.0], [0.006979, -0.01262, 8.284494]], "positions": [[1.17439, 1.667863, 8.269839], [3.843484, 1.167392, 0.021869], [1.687495, 4.343988, 8.262625], [4.356589, 3.843517, 0.014655], [0.036178, -0.013268, 2.112783], [2.729311, 2.768958, 2.029464], [1.598079, 1.075207, 4.156902], [4.446006, 1.588298, 4.120378], [1.084974, 3.923082, 4.164116], [3.9329, 4.436173, 4.127592], [5.494801, 0.000648, 6.171711], [2.801668, 2.742422, 6.25503], [-0.0, 0.0, -0.0], [2.762, 2.762, 0.0], [0.00349, -0.00631, 4.142247], [2.76549, 2.75569, 4.142247], [2.75272, -0.00835, 2.071762], [0.012769, 2.76404, 2.070486], [2.778259, -0.00427, 6.212733], [-0.00579, 2.74734, 6.214009]]}}], "superlattice": {"thicknesses_A": {"PbHf₀.₅Ti₀.₅O₃": 22.8, "SrTiO₃": 25.4}, "atoms_held": [1, 3, 6, 8, 11, 14, 17, 20, 23, 26, 29, 31, 34, 36, 39, 42, 45, 48, 51, 53, 56, 59, 63, 66, 70, 73, 76, 79, 82, 85, 89, 92, 95, 98, 102, 105, 108, 111, 115, 118], "structure_before_relaxing_A": {"symbols": ["O", "O", "O", "O", "O", "O", "O", "O", "O", "O", "O", "O", "O", "O", "O", "O", "O", "O", "O", "O", "O", "O", "O", "O", "O", "O", "O", "O", "O", "O", "O", "O", "O", "Hf", "Hf", "Hf", "Ti", "Ti", "Ti", "Ti", "Ti", "Hf", "Hf", "Hf", "Pb", "Pb", "Pb", "Pb", "Pb", "Pb", "Pb", "Pb", "Pb", "Pb", "Pb", "O", "O", "O", "O", "O", "O", "O", "O", "O", "O", "O", "O", "O", "O", "O", "O", "O", "O", "O", "O", "O", "O", "O", "O", "O", "O", "O", "O", "O", "O", "O", "O", "O", "O", "O", "O", "O", "O", "O", "Ti", "Ti", "Ti", "Ti", "Ti", "Ti", "Ti", "Ti", "Ti", "Ti", "Ti", "Ti", "Ti", "Sr", "Sr", "Sr", "Sr", "Sr", "Sr", "Sr", "Sr", "Sr", "Sr", "Sr", "Sr", "Sr"], "cell": [[5.524, 0.0, 0.0], [0.0, 5.524, 0.0], [0.019192, -0.034705, 48.153802]], "positions": [[1.186603, 1.645778, 48.139147], [1.17439, 1.667863, 8.269839], [1.181369, 1.655243, 16.554333], [3.850463, 1.154772, 8.306363], [3.857442, 1.142152, 16.590857], [1.699708, 4.321903, 48.131933], [1.687495, 4.343988, 8.262625], [1.694474, 4.331368, 16.547119], [4.363568, 3.830897, 8.299149], [4.370547, 3.818277, 16.583643], [0.036178, 5.510732, 2.112783], [0.043157, 5.498112, 10.397277], [0.050136, 5.485492, 18.681771], [2.729311, 2.768958, 2.029464], [2.73629, 2.756338, 10.313958], [2.743269, 2.743718, 18.598452], [1.598079, 1.075207, 4.156902], [1.605058, 1.062587, 12.441396], [1.612037, 1.049967, 20.72589], [4.446006, 1.588298, 4.120378], [4.452985, 1.575678, 12.404872], [4.459964, 1.563058, 20.689366], [1.084974, 3.923082, 4.164116], [1.091953, 3.910462, 12.44861], [1.098932, 3.897842, 20.733104], [3.9329, 4.436173, 4.127592], [3.939879, 4.423553, 12.412086], [3.946858, 4.410933, 20.69658], [5.494801, 0.000648, 6.171711], [5.50178, 5.512028, 14.456205], [2.801668, 2.742422, 6.25503], [2.808647, 2.729802, 14.539524], [2.815626, 2.717182, 22.824018], [-0.0, 0.0, -0.0], [0.006979, 5.51138, 8.284494], [0.013958, 5.49876, 16.568988], [2.768979, 2.74938, 8.284494], [2.775958, 2.73676, 16.568988], [0.00349, 5.51769, 4.142247], [0.010469, 5.50507, 12.426741], [0.017448, 5.49245, 20.711235], [2.76549, 2.75569, 4.142247], [2.772469, 2.74307, 12.426741], [2.779448, 2.73045, 20.711235], [2.75272, 5.51565, 2.071762], [2.759699, 5.50303, 10.356256], [2.766678, 5.49041, 18.64075], [0.012769, 2.76404, 2.070486], [0.019748, 2.75142, 10.35498], [0.026727, 2.7388, 18.639474], [2.778259, -0.00427, 6.212733], [2.785238, 5.50711, 14.497227], [5.51821, 2.74734, 6.214009], [5.525189, 2.73472, 14.498503], [5.532168, 2.7221, 22.782997], [1.399203, 1.347327, 24.645805], [1.399203, 1.347327, 32.452403], [1.399203, 1.347327, 40.259001], [4.161203, 1.345263, 24.822212], [4.161203, 1.345263, 32.62881], [4.161203, 1.345263, 40.435408], [4.142011, 1.379968, 0.088204], [1.401181, 4.109327, 24.645805], [1.401181, 4.109327, 32.452403], [1.401181, 4.109327, 40.259001], [4.163181, 4.107263, 24.822212], [4.163181, 4.107263, 32.62881], [4.163181, 4.107263, 40.435408], [4.143989, 4.141968, 0.088204], [0.1431, 5.489591, 26.685658], [0.1431, 5.489591, 34.492256], [0.1431, 5.489591, 42.298854], [2.657284, 2.727591, 26.685658], [2.657284, 2.727591, 34.492256], [2.657284, 2.727591, 42.298854], [1.399203, 1.347327, 28.725511], [1.399203, 1.347327, 36.532109], [1.399203, 1.347327, 44.338707], [4.161203, 1.345263, 28.549103], [4.161203, 1.345263, 36.355701], [4.161203, 1.345263, 44.162299], [1.401181, 4.109327, 28.725511], [1.401181, 4.109327, 36.532109], [1.401181, 4.109327, 44.338707], [4.163181, 4.107263, 28.549103], [4.163181, 4.107263, 36.355701], [4.163181, 4.107263, 44.162299], [5.419284, 5.488999, 22.782359], [5.419284, 5.488999, 30.588957], [5.419284, 5.488999, 38.395555], [5.419284, 5.488999, 46.202153], [2.9051, 2.726999, 30.588957], [2.9051, 2.726999, 38.395555], [2.9051, 2.726999, 46.202153], [0.019192, 5.489295, 24.734008], [0.019192, 5.489295, 32.540606], [0.019192, 5.489295, 40.347204], [2.781192, 2.727295, 24.734008], [2.781192, 2.727295, 32.540606], [2.781192, 2.727295, 40.347204], [2.762, 2.762, -0.0], [0.019192, 5.489295, 28.637307], [0.019192, 5.489295, 36.443905], [0.019192, 5.489295, 44.250503], [2.781192, 2.727295, 28.637307], [2.781192, 2.727295, 36.443905], [2.781192, 2.727295, 44.250503], [2.783611, 5.488978, 26.685658], [2.783611, 5.488978, 34.492256], [2.783611, 5.488978, 42.298854], [0.016773, 2.726978, 26.685658], [0.016773, 2.726978, 34.492256], [5.540773, 2.726978, 42.298854], [2.778773, 5.489612, 22.782359], [2.778773, 5.489612, 30.588957], [2.778773, 5.489612, 38.395555], [2.778773, 5.489612, 46.202153], [0.021611, 2.727612, 30.588957], [0.021611, 2.727612, 38.395555], [0.021611, 2.727612, 46.202153]]}, "structure_after_relaxing_A": {"symbols": ["O", "O", "O", "O", "O", "O", "O", "O", "O", "O", "O", "O", "O", "O", "O", "O", "O", "O", "O", "O", "O", "O", "O", "O", "O", "O", "O", "O", "O", "O", "O", "O", "O", "Hf", "Hf", "Hf", "Ti", "Ti", "Ti", "Ti", "Ti", "Hf", "Hf", "Hf", "Pb", "Pb", "Pb", "Pb", "Pb", "Pb", "Pb", "Pb", "Pb", "Pb", "Pb", "O", "O", "O", "O", "O", "O", "O", "O", "O", "O", "O", "O", "O", "O", "O", "O", "O", "O", "O", "O", "O", "O", "O", "O", "O", "O", "O", "O", "O", "O", "O", "O", "O", "O", "O", "O", "O", "O", "O", "Ti", "Ti", "Ti", "Ti", "Ti", "Ti", "Ti", "Ti", "Ti", "Ti", "Ti", "Ti", "Ti", "Sr", "Sr", "Sr", "Sr", "Sr", "Sr", "Sr", "Sr", "Sr", "Sr", "Sr", "Sr", "Sr"], "cell": [[5.524, 0.0, 0.0], [0.0, 5.524, 0.0], [0.019192, -0.034705, 48.153802]], "positions": [[1.184079, 1.641614, 48.129568], [1.17439, 1.667863, 8.269839], [1.1775, 1.659496, 16.550744], [3.850463, 1.154772, 8.306363], [3.856861, 1.144088, 16.592427], [1.696086, 4.319574, 48.121698], [1.687495, 4.343988, 8.262625], [1.695529, 4.333673, 16.543156], [4.363568, 3.830897, 8.299149], [4.371279, 3.817774, 16.586275], [0.053038, 5.512658, 2.162798], [0.043157, 5.498112, 10.397277], [0.065006, 5.485773, 18.685753], [2.707771, 2.778971, 2.05592], [2.73629, 2.756338, 10.313958], [2.731789, 2.745693, 18.588873], [1.598059, 1.074225, 4.184584], [1.605058, 1.062587, 12.441396], [1.627573, 1.037897, 20.770911], [4.446438, 1.587684, 4.138314], [4.452985, 1.575678, 12.404872], [4.468659, 1.570556, 20.689731], [1.085297, 3.9218, 4.190874], [1.091953, 3.910462, 12.44861], [1.09904, 3.897659, 20.756108], [3.932123, 4.435195, 4.144034], [3.939879, 4.423553, 12.412086], [3.931193, 4.427755, 20.712326], [5.493, 0.000578, 6.184725], [5.50178, 5.512028, 14.456205], [2.805857, 2.749854, 6.268114], [2.808647, 2.729802, 14.539524], [2.844333, 2.729272, 22.774935], [-0.001631, -0.003421, 0.077192], [0.006979, 5.51138, 8.284494], [0.01363, 5.499509, 16.574443], [2.768979, 2.74938, 8.284494], [2.774823, 2.737292, 16.557765], [0.005588, 5.512249, 4.175131], [0.010469, 5.50507, 12.426741], [0.012686, 5.492724, 20.734634], [2.766426, 2.749381, 4.158094], [2.772469, 2.74307, 12.426741], [2.779952, 2.728476, 20.685098], [2.749754, 5.49665, 2.095992], [2.759699, 5.50303, 10.356256], [2.759808, 5.490665, 18.655795], [0.021812, 2.749853, 2.094518], [0.019748, 2.75142, 10.35498], [0.02868, 2.740852, 18.631123], [2.776967, -0.017034, 6.225125], [2.785238, 5.50711, 14.497227], [5.515693, 2.740497, 6.224774], [5.525189, 2.73472, 14.498503], [5.531531, 2.723149, 22.773827], [1.346075, 1.399087, 24.704713], [1.399203, 1.347327, 32.452403], [1.374111, 1.372478, 40.260703], [4.090913, 1.274367, 24.799335], [4.161203, 1.345263, 32.62881], [4.136533, 1.320813, 40.416564], [3.836394, 1.157413, 0.048351], [1.472579, 4.182974, 24.702318], [1.401181, 4.109327, 32.452403], [1.425741, 4.134864, 40.258026], [4.214864, 4.057387, 24.802496], [4.163181, 4.107263, 32.62881], [4.188201, 4.083183, 40.414233], [4.362259, 3.835549, 0.042749], [0.102976, 5.488955, 26.684774], [0.1431, 5.489591, 34.492256], [0.115712, 5.486067, 42.277927], [2.696309, 2.726975, 26.688629], [2.657284, 2.727591, 34.492256], [2.685126, 2.730803, 42.282182], [1.437438, 1.309083, 28.709787], [1.399203, 1.347327, 36.532109], [1.4617, 1.287516, 44.272598], [4.199415, 1.382874, 28.568425], [4.161203, 1.345263, 36.355701], [4.221506, 1.407628, 44.161731], [1.364677, 4.070802, 28.709059], [1.401181, 4.109327, 36.532109], [1.341833, 4.04901, 44.279171], [4.126129, 4.143226, 28.569409], [4.163181, 4.107263, 36.355701], [4.103028, 4.167371, 44.168199], [5.486913, 5.49491, 22.739859], [5.430323, 5.490016, 30.590115], [5.419284, 5.488999, 38.395555], [5.475105, 5.494646, 46.157962], [2.8944, 2.727857, 30.590685], [2.9051, 2.726999, 38.395555], [2.845357, 2.720496, 46.189232], [0.024556, 5.487583, 24.722566], [0.019192, 5.489295, 32.540606], [0.015683, 5.490722, 40.333312], [2.781231, 2.725771, 24.744657], [2.781192, 2.727295, 32.540606], [2.78446, 2.729391, 40.340658], [2.765825, 2.757385, 0.019368], [0.016377, 5.487214, 28.63402], [0.019192, 5.489295, 36.443905], [0.020835, 5.490707, 44.217538], [2.785374, 2.725238, 28.642764], [2.781192, 2.727295, 36.443905], [2.776245, 2.728113, 44.237005], [2.780806, 5.48738, 26.695981], [2.783611, 5.488978, 34.492256], [2.779526, 5.49283, 42.273383], [0.020909, 2.725135, 26.685587], [0.016773, 2.726978, 34.492256], [5.54417, 2.731054, 42.272929], [2.782621, 5.486312, 22.81593], [2.779088, 5.484481, 30.590764], [2.778773, 5.489612, 38.395555], [2.784901, 5.492432, 46.127017], [0.022059, 2.722453, 30.589331], [0.021611, 2.727612, 38.395555], [0.013836, 2.72878, 46.127276]]}}, "run_times": ["r²SCAN relaxation of a strained layer in the DFT code, 2 runs (20 atoms): 23 to 38 s each on 16 vCPUs (AMD EPYC).", "r²SCAN bands and permittivity of a strained layer in the DFT code (20 atoms): 263 s on 16 vCPUs (AMD EPYC).", "r²SCAN, HSE06, dielectric-dependent hybrid and spin–orbit levels of a strained layer in the DFT code, 2 runs (20 atoms): 81 to 154 s each on 16 vCPUs (AMD EPYC).", "r²SCAN relaxation of a strained layer in the DFT code, 2 runs (20 atoms): 56 to 73 s each on 16 vCPUs (AMD EPYC).", "r²SCAN bands and permittivity of a strained layer in the DFT code (20 atoms): 169 s on 16 vCPUs (AMD EPYC).", "r²SCAN relaxation of the superlattice (120 atoms): 269 s on 16 vCPUs (AMD EPYC)."]}